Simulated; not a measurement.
{"series": "dissociative adsorption, as the crystal changes (reaction: PH₂C(CH₃)₃(g) → PH₂* + C(CH₃)₃*; face: (110); cover of the other sites: H; site: two bonded surface atoms)", "what_changes": "the crystal", "about": "These values are gathered from the members' own records, and the series may have further members that aren't given here. A pair of members is compared in the methods that have both. The methods disagree on it if two put it in opposite orders, each by more than any stated margin, and it's otherwise too close to tell if one is within that margin. Signs are counted likewise. A percentage is null where the mean size is within the margin. Agreement between methods doesn't show that they're right.", "quantities": [{"quantity": "the reaction energy, in eV", "methods_and_checks": ["Plane-wave PAW DFT on slabs in the DFT code, with no zero-point terms. A learned potential proposed the structures, r²SCAN+rVV10 converged them, and any other method is a single point on those. This sort of step missed our check against measurements. Against 3 measured activation energies of hydrides' and HCl's sticking on Si(001) and Ge(001), with zero-point terms added and the lowest of our mechanisms for each, r²SCAN+rVV10 was off by 0.33 eV on average (98% of their mean size), and too low in each. On the same structures the error was 0.26 eV (77%) in HSE06-D3(BJ), 0.21 eV (62%) in rev-vdW-DF2, 0.19 eV (57%) in RPBE. An apparent activation energy of sticking is only a rough measure of the saddle's energy from the gas. RPBE has no dispersion term, so can put a state that dispersion binds, as it does a large adsorbed molecule, far too high. The methods' agreement is therefore also counted without it."], "members": [{"member": "Ge, at two bonded surface atoms (bare Ge and bare Ge)", "r²SCAN+rVV10": -1.49, "HSE06-D3(BJ)": -1.7, "rev-vdW-DF2": -1.04, "RPBE": 0.15}, {"member": "Si, at two bonded surface atoms (bare Si and bare Si)", "r²SCAN+rVV10": -2.04, "HSE06-D3(BJ)": -2.24, "rev-vdW-DF2": -1.81, "RPBE": -0.54}], "agreement": {"margin": 0.03, "all methods but RPBE": {"on_each_member's_sign": {"agree": 2, "disagree": 0}, "on_each_pair's_order": {"agree": 1, "disagree": 0}}, "all methods": {"on_each_member's_sign": {"agree": 1, "disagree": 1}, "on_each_pair's_order": {"agree": 1, "disagree": 0}}, "HSE06-D3(BJ) against r²SCAN+rVV10": {"on_each_member's_sign": {"agree": 2, "disagree": 0}, "on_each_pair's_order": {"agree": 1, "disagree": 0}, "mean_difference": -0.205, "mean_absolute_difference_as_percent_of_the_mean_size": 11.6, "mean_absolute_difference_in_changes_between_members_as_percent_of_their_mean_size": 1.8}, "rev-vdW-DF2 against r²SCAN+rVV10": {"on_each_member's_sign": {"agree": 2, "disagree": 0}, "on_each_pair's_order": {"agree": 1, "disagree": 0}, "mean_difference": 0.34, "mean_absolute_difference_as_percent_of_the_mean_size": 19.3, "mean_absolute_difference_in_changes_between_members_as_percent_of_their_mean_size": 40.0}, "RPBE against r²SCAN+rVV10": {"on_each_member's_sign": {"agree": 1, "disagree": 1}, "on_each_pair's_order": {"agree": 1, "disagree": 0}, "mean_difference": 1.57, "mean_absolute_difference_as_percent_of_the_mean_size": 89.0, "mean_absolute_difference_in_changes_between_members_as_percent_of_their_mean_size": 25.5}}}]}